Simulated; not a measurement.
{"formula": "Na4Ac3SbS8", "space_group": "R-3m", "property": "orbital make-up of the electronic states", "method": {"name": "r²SCAN+rVV10, with Löwdin's projections of the states", "program": "our DFT code", "known_error": "In our tests on 61 crystals, our DFT code and VASP agreed within 0.05 eV on a centre and 1 point on a share nine times in ten, but another choice of orbitals often changes a share by 10 to 60% of itself, and typically moves a centre by 0.1 eV, or by 0.3 for an early metal's d and 0.7 for a metal's p."}, "notes": ["Our DFT code projects the states on free atoms' orbitals, made orthogonal by Löwdin's method, and our own script averages over energy, so counts and shares are approximate.", "A shell's centre is the mean energy of the middle 80% of its filled states, over all its element's atoms, and its marks are the means around their 10% and 90% points. Its count includes its share of the bonds, so a formally empty shell has one too.", "Energies are from the valence-band top, and states are counted down to −12 eV, or −17 for Ac 6d, Sb 5s, Sb 5p and S 3p. A shell may have gaps between its marks, so its centre is a mean and needn't be a level. Weight in a distant band can pull a mark far out, and the centre too.", "The shares of the highest filled and the lowest empty state are means over any states that are degenerate with them. Those within 0.3 eV can differ, since a flatter band nearby can outweigh that state.", "The rest of the states lies in shells that aren't named, such as most elements' outer s, or in no orbital, as between the atoms. Most metals' empty p shells aren't projected on, so their neighbours' counts and shares take in part of that weight.", "The d shell of Ac is wide enough to take in part of the neighbours' states, so its weight in the filled states can be too high.", "The f shell of Ac is empty in the free atom, so its count is mixed in from other states, and its weight in the filled states depends much on the projection.", "r²SCAN puts the empty f levels of Ac too low, so their share of the lowest empty states can be too high.", "These states are calculated without spin–orbit coupling, which would split Sb 5p.", "The remaining notes are on the crystal's structure and ground state.", "The gap in r²SCAN+rVV10 is typically 20 to 30% too narrow, by our tests."], "structure": {"cell": {"a": 8.502, "c": 19.809}, "sites": [["Na", "3a", 0, 0, 0], ["Na", "9e", 0.5, 0, 0], ["Ac", "9d", 0.5, 0, 0.5], ["Sb", "3b", 0, 0, 0.5], ["S", "6c", 0, 0, 0.2496], ["S", "18h", 0.1584, 0.8416, 0.5802]], "relaxed_in": "r²SCAN+rVV10", "starting_structure": "a calculated one from the Alexandria database"}, "values": {"filled_shells": {"Ac 6d": {"electrons_per_atom": 1.8, "centre_eV": null, "lower_mark_eV": null, "upper_mark_eV": -1.1}, "Ac 5f": {"electrons_per_atom": 0.5, "centre_eV": -2.65, "lower_mark_eV": -10.8, "upper_mark_eV": -0.8}, "Sb 5s": {"electrons_per_atom": 1.9, "centre_eV": -7.49, "lower_mark_eV": -12.0, "upper_mark_eV": -0.3}, "Sb 5p": {"electrons_per_atom": 2.2, "centre_eV": null, "lower_mark_eV": null, "upper_mark_eV": -2.8}, "S 3p": {"electrons_per_atom": 4.8, "centre_eV": -1.71, "lower_mark_eV": -3.2, "upper_mark_eV": -0.8}}, "shares_within_0.3_eV_of_the_valence_band_top_percent": {"S 3p": 66, "Sb 5s": 19, "Ac 6d": 9, "Ac 5f": 3, "the rest": 2}, "shares_within_0.3_eV_of_the_conduction_band_bottom_percent": {"Sb 5p": 48, "S 3p": 11, "Ac 6d": 7, "Ac 5f": 6, "the rest": 28}, "shares_of_the_highest_filled_state_percent": {"S 3p": 69, "Sb 5s": 19, "Ac 6d": 6, "Ac 5f": 3, "the rest": 2}, "shares_of_the_lowest_empty_state_percent": {"Sb 5p": 48, "Ac 5f": 11, "S 3p": 10, "the rest": 32}}, "ground_state": {"method": "r²SCAN+rVV10", "program": "our DFT code", "energy_above_hull_meV_per_atom": 40, "magnetic_order": "none"}, "notes_on_the_results": {"notes": ["Part of Ac 6d lies far down, among the s bands, which pull its lower mark down to −11.8 eV, and can pull its centre too, which comes out at −3.75 eV, so neither is given as a value.", "Part of Sb 5p lies far down, among the s bands, which pull its lower mark down to −10.4 eV, and can pull its centre too, which comes out at −3.98 eV, so neither is given as a value."]}, "run_times": {"this_property": ["Our DFT code, r²SCAN+rVV10 single point with density of states (16 atoms, 4×4×4 k-mesh, 8×8×8 k-mesh for the density of states): 41 s on 16 vCPUs (Intel Xeon)."]}}